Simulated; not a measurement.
{"formula": "Ca2TaWN5", "space_group": "Cmc2_1", "property": "second-order optical susceptibility", "method": {"name": "r²SCAN perturbation theory to third order, for the electrons at low frequency with the ions held", "program": "The DFT code, with our own scripts for the figures over directions", "known_error": "In our tests on 17 crystals with gaps over 1.5 eV in r²SCAN, a main entry was typically 15% from the one measured with infrared light and at worst 3 times it, in NaNO₂, and small entries were far rougher."}, "notes": ["The response has local fields but no excitons, and keeps r²SCAN's own gap, which is about 2.0 eV on its k-mesh, though a mesh can miss the band edges.", "d is half of χ⁽²⁾, in Voigt's notation with x, y and z along a, b and c. Symmetry, and Kleinman's at low frequency, gives the entries that aren't listed, and all change sign in the inverted crystal.", "A powder's d is Kurtz and Perry's root mean square over orientations, which ignores phase matching. The largest d is a size, without its sign.", "The values leave out spin–orbit coupling.", "The remaining notes are on the crystal's structure and ground state.", "The gap in r²SCAN is typically 20 to 30% too narrow, by our tests."], "values": {"powder_d_pm_per_V": 11.9, "largest_d_with_pump_and_harmonic_polarised_alike_pm_per_V": 19.9, "light_polarised_for_that_d": "at θ = 58° from z and φ = 0° from x", "d_pm_per_V": {"d31": -18.6, "d33": 9.16, "d32": -1.37}, "refractive_indices_for_light_polarised": {"along a": 2.864, "along b": 2.7, "along c": 2.317}, "miller_ratio_pm_per_V": 0.056}, "structure": {"cell": {"a": 3.286, "b": 13.36, "c": 10.987}, "sites": [["Ca", "4a", 0, 0.0917, 0], ["Ca", "4a", 0, 0.1481, 0.3468], ["Ta", "4a", 0, 0.2284, 0.6222], ["W", "4a", 0, 0.4517, 0.2266], ["N", "4a", 0, 0.0478, 0.6367], ["N", "4a", 0, 0.2754, 0.0108], ["N", "4a", 0, 0.3138, 0.2584], ["N", "4a", 0, 0.3655, 0.6622], ["N", "4a", 0, 0.4941, 0.8765]], "relaxed_in": "r²SCAN", "starting_structure": "a calculated one from the Alexandria database"}, "ground_state": {"method": "r²SCAN", "program": "dft", "energy_above_hull_meV_per_atom": 62, "magnetic_order": "none"}, "notes_on_the_results": {"notes": ["Miller's ratio is the powder's d over the cube of the mean linear susceptibility. The run bounds its own numerical error at 0.01 pm/V in an entry of d."]}, "run_times": {"this_property": ["r²SCAN DFPT Raman tensors and χ⁽²⁾ with their ground state (18 atoms, 147 k-points, 243-point k-mesh for the density and further k-points of its own for the field's response): 2.3 min on 16 vCPUs (AMD EPYC)."]}}